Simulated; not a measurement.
{"title": "H• breaking the last Ge–Si back bond of (*Si)GeF₃, from the Ge side, on Si(111), with one H on each top Si atom", "sort": "a radical's attack on the last back bond", "process": "chemical etching, by neutral molecules or atoms in a vacuum, with no ions, light or solvent", "equation": "(*Si)GeF₃ + H(g) → *Si• + GeHF₃(g)", "notation": "A star marks an atom that is bound to the rest of the solid, a dot a dangling bond, and (g) one molecule or atom in the gas.", "surface": "Si(111), with one H on each top Si atom. In place of one H, a further Ge atom with F, F and F was bound to the surface.", "molecules": ["H, hydrogen atom"], "series": [{"series": "A radical breaks one of a surface atom's bonds (the surface: Si(111), with one H on each top Si atom; the site: 1; the bond: to *Si (a back bond); the atom's end groups: F₃; the atom's bonds to the solid: 1; the atom that the radical attacks: the reacting one; the added atom: Ge)", "what_changes": "the etchant", "here": "H"}, {"series": "A radical breaks one of a surface atom's bonds (the etchant: H; the surface: Si(111), with one H on each top Si atom; the site: 1; the bond: to *Si (a back bond); the atom's bonds to the solid: 1; the atom that the radical attacks: the reacting one; the added atom: Ge)", "what_changes": "the atom's end groups", "here": "F₃"}], "method": {"slab": "The slab was cut from the bulk crystal, with 3 bilayers and an H-capped back. The lowest bilayer and its H are held. For this record DFT relaxed all but the 27 held atoms of the slab's 75 (GeSi₅₄H₁₇F₃), in a periodic cell of 11.53 by 11.53 Å at 120° (1.15 nm²) that is 27.5 Å high. The cell's sides and the held atoms' places were set beforehand, with our DFT code, another plane-wave PAW code.", "dft": "Plane-wave PAW DFT in VASP 6.6.1, with a cutoff of 500 eV, a 2×2 mesh of k-points shifted from Γ by 0.5 and 0.5 of a step, Gaussian smearing of 0.01 eV and a dipole correction. Each gas is one molecule in a box, at the same cutoff. The PAW datasets are VASP's F_GW_new, Ge_d, H_GW and Si, whose projectors are applied in real space on slabs. Structures were converged on r²SCAN+rVV10's own forces, to 0.03 eV/Å unless a doubt says otherwise, by our optimiser, in which a learned potential only chooses the next point. Each energy is then a single point from a fresh start, with its total moment held at a whole number. Where a closed shell on a slab had orbitals that polarise easily, or a narrow gap, a start with opposed moments was tried too, and a triplet if that won, if the gap was narrow or, in r²SCAN+rVV10, if one atom had filled and empty levels close together. A molecule with a small gap was tried at other total moments. Other methods began from r²SCAN+rVV10's moments, and on a slab kept an open shell's total. The lowest state is given, and that search can miss a lower one. The values in HSE06-D3(BJ), rev-vdW-DF2 and RPBE are such single points on r²SCAN+rVV10's structures, and not those methods' own minima or saddles. RPBE has no dispersion term, so can put a state that dispersion binds, as it does a large adsorbed molecule, far too high. Short launches in RPBE start each run, seed its spins, and print the charges of r²SCAN+rVV10's orbitals, which they then hold still. Their energies and forces, of which VASP can warn, aren't used. HSE06's exact exchange is on VASP's coarser grid (PRECFOCK = Fast), which by an estimate puts about 1% of such cases off by 0.02 to 0.05 eV, or over 10% of a small value.", "search": "Paths were searched with the potential PET-MAD (PET-MAD-S 1.6, learned from r²SCAN without spin), with D3(BJ) added. From 1 choice of reacting atoms it relaxed 95 poses with the bonds half made, tried to climb from 1 of them to saddles, and drove the bonds from 26 other starts, and found 3 paths, repeats included. The lowest paths, if any, were then tried in DFT. A lower path, or another reaction altogether, may exist. Any barrier between the gas and the path's start wasn't searched for in DFT. Beside those counts, a second search from 21 new starts, with another learned potential, offered DFT no further path. Paths that begin after some other reaction were refused. The lowest product was also sought by a second search, from new starts. Those searches gave DFT a path over a saddle, with its top at +0.43 eV from the reactants apart in r²SCAN+rVV10. In a further try DFT led the etchant to the bond along 5 open lines, which PET-MAD had helped to choose. On a line, one of the etchant's atoms was held near points 0.2 Å apart while the rest relaxed roughly, and was then let go. Saddles were sought freely from the humps of any line that ended as asked. Of 5 starts, 5 gave the step's new bonds with no other change, and none took the etchant to another atom or bond. The path that is given came from that try.", "clusters": "A value “on a cluster” is the slab's in HSE06-D3(BJ), plus the named method's less HSE06-D3(BJ)'s on H10F3GeSi4, which is cut from each structure around the reacting atoms, with H on its 9 cut bonds. A gas is its own cluster. Those runs are PySCF's, all-electron and scalar-relativistic (X2C), with density fitting and no counterpoise correction. The functionals are in x2c-TZVPPall with added diffuse functions, and the VV10 and rVV10 terms are evaluated on densities that were converged without them. CCSD(T) is on restricted Hartree–Fock orbitals in x2c-TZVPPall, with a frozen core, and without the empty natural orbitals that MP2 and HSE06 hardly fill. MP2 adds those orbitals and the step to x2c-QZVPPall with diffuse functions, without extrapolating. Whatever the cluster leaves out, such as most of a molecule's binding by dispersion, stays the hybrid's. As a test of the cut, the change from r²SCAN+rVV10 to HSE06-D3(BJ) in the reaction energy differs by 0.02 eV between cluster and slab, or 3% of that value. In six steps of deposition, ωB97M-V's values on a cluster lay a mean 0.07 eV (6%) from its values on the whole slab in our DFT code, mostly binding more, and 0.19 eV (25%) for one adsorption.", "zero_point_terms": "They are harmonic, from the vibrations of 9 atoms at and around the reacting bonds, with all the others held. DFT's are from central differences of 0.03 Å, which soften the turning of an X–H, so that a free H₂'s or HF's reads up to about 200i cm⁻¹. "}, "known_errors": ["For five abstractions of H from silanes and germane by H or Br atoms in the gas, whose measured activation energies are 0.03 to 0.22 eV, r²SCAN+rVV10 and HSE06-D3(BJ) gave no barrier, and CCSD(T) on r²SCAN+rVV10's paths was 67% too low, so all missed our mark. The highest step of one atom's removal didn't predict the measured activation energies of eight whole etches of Si and SiO₂, and missed our mark. Three of those, all by halogens or their atoms, had a stage for which no path to a stable product was found, and the other five were off by 0.8 eV on average (about 80%). These checks, and any counts of repeated searches, are from calculations in our DFT code, another code. The quickest 26 of 28 steps that were searched afresh in both codes had the same sort of outcome, though in one a search found only a part of the path. Their r²SCAN+rVV10 barriers and other energies differed by a mean 0.018 eV (under 2%), and by at most 0.05 eV but for two reaction energies (0.13 and 0.28 eV), whose searches probably found different products. The other 2 weren't compared.", "In a random 44 steps with a whole barrier, a harder search from another seed moved that by a mean 0.04 eV (3%), and lowered no highest saddle by over 0.05 eV, but in two it found only a barrier 0.3 or 0.5 eV (5 or 48%) higher. Of eight with a partial or stray path, it lowered one by 1.05 eV (75% of those barriers' mean). Of 11 with no barrier, it gave a saddle in one. ", "Energies are electronic ones, extrapolated to no smearing, with no zero-point, thermal or entropy terms and no spin–orbit coupling. They hold for this slab and coverage, and the slab's size wasn't varied for this case."], "doubts": ["Semilocal DFT spreads an unpaired electron too widely, which usually lowers a radical's barriers, and can remove them."], "reacting_bonds": {"mechanism_searched": "The radical binds to the reacting Ge atom, and the bond parts. An attack on the bond's other atom is another step.", "site_and_mechanism": "directly", "bonds_to_form": ["Ge72–H76"], "bonds_to_break": ["Ge72–Si46"]}, "outcome": "No barrier was found along this path. DFT followed it to the reacted state. It starts 0.08 eV below the reactants apart, with the gas's nearest atom 2.4 Å from one of the surface's. The etchant was led in along one line, and was let go 1.8 Å from the atom at which it was aimed. From any point to a later one the energy rose by no more than 0.01 eV. The step's largest rise is from the path's end to the products apart. A free etchant may well be drawn to another atom first.", "values": [{"quantity": "barrier from the path's start to its end", "definition": "No saddle was found, in r²SCAN+rVV10. The other methods didn't test that.", "eV": {"r²SCAN+rVV10": 0.0}}, {"quantity": "largest rise", "definition": "Each method's own largest rise from one state to a later one, between the reactants and the products, among the states that it calculated. In r²SCAN+rVV10 it's from the path's end to the products apart.", "eV": {"r²SCAN+rVV10": 0.29, "CCSD(T) on a cluster": 0.26, "HSE06-D3(BJ)": 0.34, "rev-vdW-DF2": 0.27, "RPBE": 0.0, "ωB97M-V on a cluster": 0.29}, "agreement": "The slab's 3 methods with dispersion span 0.07 eV, or 24% of r²SCAN+rVV10's value.", "zero_point_term_to_add_eV": {"r²SCAN+rVV10": 0.0}}, {"quantity": "reaction energy", "definition": "The energy of the products apart less that of the reactants apart. It's negative where the step releases energy. The surface after was relaxed from this path's end, and may not be in its lowest form.", "eV": {"r²SCAN+rVV10": -0.56, "CCSD(T) on a cluster": -0.6, "HSE06-D3(BJ)": -0.47, "rev-vdW-DF2": -0.63, "RPBE": -0.97, "ωB97M-V on a cluster": -0.52}, "agreement": "The slab's 3 methods with dispersion agree on the sign, and span 0.16 eV, or 29% of r²SCAN+rVV10's value. RPBE, without dispersion, has the same sign as r²SCAN+rVV10.", "zero_point_term_to_add_eV": {"r²SCAN+rVV10": 0.19}}, {"quantity": "reaction energy before anything leaves", "definition": "The energy of the path's end less that of the reactants apart.", "eV": {"r²SCAN+rVV10": -0.85, "CCSD(T) on a cluster": -0.86, "HSE06-D3(BJ)": -0.81, "rev-vdW-DF2": -0.9, "RPBE": -0.84, "ωB97M-V on a cluster": -0.81}, "agreement": "The slab's 3 methods with dispersion agree on the sign, and span 0.09 eV, or 11% of r²SCAN+rVV10's value. RPBE, without dispersion, has the same sign as r²SCAN+rVV10.", "zero_point_term_to_add_eV": {"r²SCAN+rVV10": 0.19}}, {"quantity": "desorption energy of what leaves", "definition": "The energy of the products apart less that of the path's end. It includes the surface's relaxation afterwards, and no barrier to it was searched for.", "eV": {"r²SCAN+rVV10": 0.29, "CCSD(T) on a cluster": 0.26, "HSE06-D3(BJ)": 0.34, "rev-vdW-DF2": 0.27, "RPBE": -0.13, "ωB97M-V on a cluster": 0.29}, "agreement": "The slab's 3 methods with dispersion agree on the sign, and span 0.07 eV, or 24% of r²SCAN+rVV10's value. RPBE, without dispersion, has the opposite sign to r²SCAN+rVV10.", "zero_point_term_to_add_eV": {"r²SCAN+rVV10": 0.0}}], "notes": ["A separate search over sites and conformers found no product of this equation alone that lies more than 0.05 eV below this path's."], "states": {"about": "All of these are r²SCAN+rVV10's, unless a key names another method. An atom's number is its place in the cell, and a bonded neighbour is any atom within about 1.3 times the sum of the covalent radii, which at a saddle can be a mere contact. Energies count from the surface before the step, with any arriving gas far away. Stiff vibrations are the harmonic ones above 1300 cm⁻¹, of the atoms around the reacting bonds alone. An atom's moment is that within its Voronoi cell. A slab's gap and edges are those of the whole thin slab at its k-points, surface states and underside included, so they aren't the material's own. Those points omit Γ, so they can overstate even the slab's gap, and serve only to compare states. Where a molecule has no bound empty level, its LUMO is a state of its box. The dipole is the whole cell's, and is positive where its positive end is on top. Bader's charges are left out where their basins were doubtful, and on a slab with covalent bonds between like atoms, where their signs can mislead. Hirshfeld's are on another scale, and are usually several times smaller. ", "in_order": [{"state": "the surface before the step", "is": "a minimum", "lengths_Å": {"Ge72–Si46": 2.36}, "bonded_neighbours_Å": {"Si46": "Si37 2.34, Si43 2.34, Si45 2.34, Ge72 2.36", "Ge72": "F74 1.73, F75 1.73, F73 1.73, Si46 2.36"}, "hirshfeld_charges_e": {"Si46": 0.02, "Ge72": 0.51}, "gap_eV": {"r²SCAN+rVV10": 1.43, "HSE06-D3(BJ)": 1.85}, "band_edges_from_the_vacuum_eV": {"r²SCAN+rVV10": {"highest_filled": -5.98, "lowest_empty": -4.55}, "HSE06-D3(BJ)": {"highest_filled": -6.23, "lowest_empty": -4.38}}, "dipole_e_Å": -0.58}, {"state": "the arriving gas", "is": "an atom of H", "bonded_neighbours_Å": {"H76": "none"}, "hirshfeld_charges_e": {"H76": 0.0}, "moments_muB": {"molecule": 1.0, "H76": 1.0}}, {"state": "the path's start", "is": "no minimum, but the outer end of the line along which the etchant was led", "energy_eV": -0.08, "lengths_Å": {"Ge72–H76": 3.36, "Ge72–Si46": 2.36}}, {"state": "the path's end", "is": "a minimum", "energy_eV": -0.85, "lengths_Å": {"Ge72–H76": 1.51, "Ge72–Si46": 3.43}, "stiff_vibrations_per_cm": [2226], "bonded_neighbours_Å": {"Si46": "Si37 2.32, Si43 2.32, Si45 2.32", "Ge72": "H76 1.51, F74 1.71, F75 1.72, F73 1.72", "H76": "Ge72 1.51"}, "hirshfeld_charges_e": {"Si46": 0.02, "Ge72": 0.62, "H76": -0.01}, "moments_muB": {"cell": 1.0, "Si46": 0.59}, "gap_eV": {"r²SCAN+rVV10": 1.05, "HSE06-D3(BJ)": 1.44}, "dipole_e_Å": -0.27}, {"state": "the surface after the step", "is": "a minimum", "bonded_neighbours_Å": {"Si46": "Si37 2.33, Si45 2.33, Si43 2.33"}, "hirshfeld_charges_e": {"Si46": 0.02}, "moments_muB": {"cell": 1.0, "Si46": 0.67}, "gap_eV": {"r²SCAN+rVV10": 1.11, "HSE06-D3(BJ)": 1.5}, "band_edges_from_the_vacuum_eV": {"r²SCAN+rVV10": {"highest_filled": -5.06, "lowest_empty": -3.95}, "HSE06-D3(BJ)": {"highest_filled": -5.3, "lowest_empty": -3.8}}, "dipole_e_Å": 0.0}, {"state": "the leaving gas", "is": "a molecule of GeHF₃", "lengths_Å": {"Ge72–H76": 1.51}, "stiff_vibrations_per_cm": [2245], "bonded_neighbours_Å": {"Ge72": "H76 1.51, F75 1.71, F74 1.71, F73 1.71", "H76": "Ge72 1.51"}, "hirshfeld_charges_e": {"Ge72": 0.67, "H76": 0.0}, "homo_lumo_gap_eV": {"r²SCAN+rVV10": 8.55, "HSE06-D3(BJ)": 9.74}}]}, "structures": {"about": "Positions in Å of the reacting groups and the atoms that hold them, with the vacuum along +z. The minima and saddles are r²SCAN+rVV10's. The slab is periodic in its plane, so two bonded atoms may be printed a cell apart.", "the path's start": "Si37 5.80 5.56 13.75; Si43 1.89 5.57 13.75; Si45 3.85 2.18 13.76; Si46 3.84 4.43 14.39; Ge72 3.83 4.43 16.75; F73 2.52 3.58 17.48; F74 5.24 3.74 17.48; F75 3.73 6.01 17.46; H76 3.96 1.18 17.58", "the path's end": "Si37 5.78 5.56 13.76; Si43 1.91 5.55 13.77; Si45 3.84 2.20 13.76; Si46 3.85 4.44 14.40; Ge72 3.90 3.99 17.80; F73 2.27 3.81 17.29; F74 3.81 3.91 19.51; F75 4.34 5.62 17.49; H76 4.84 2.95 17.25"}, "run_times": ["relaxations with the learned potential PET-MAD and D3(BJ) (75 atoms): 37 s on 8 vCPUs (AMD EPYC).", "search for the step's paths with the learned potential PET-MAD and D3(BJ) (76 atoms): 1,222 s on 16 vCPUs (AMD EPYC).", "starts for a second search with the learned potential PET-MAD and D3(BJ) (76 atoms): 80 s on 8 vCPUs (AMD EPYC).", "searches for saddles and their ends with a learned potential, and not DFT (76 atoms): 16 s on one shared H100.", "search for the lowest product with the learned potential PET-MAD and D3(BJ) (76 atoms): 55 s on 16 vCPUs (Intel Xeon).", "first guesses at the step's saddles with the learned potential PET-MAD and D3(BJ) (76 atoms): 87 s on 16 vCPUs (AMD EPYC).", "relaxations with a learned potential, and not DFT (71 atoms): 4 s on one shared H100.", "checks of the proposed structures with the learned potential PET-MAD and D3(BJ) (76 atoms): 34 s on 8 vCPUs (Intel Xeon).", "search for open lines to the bond with the learned potential PET-MAD and D3(BJ) (76 atoms): 135 s on 16 vCPUs (Intel Xeon).", "single points of a molecule or a capped cluster in HSE06-D3(BJ), ωB97M-V, r²SCAN+rVV10, in a triple-zeta basis, in PySCF, 6 runs (1 to 18 atoms): 7 to 395 s each on 8 vCPUs (AMD EPYC, Intel Xeon).", "CCSD(T) of a molecule or a capped cluster in a triple-zeta basis, with MP2 in a quadruple-zeta one, in PySCF, 2 runs (13 to 17 atoms): 133 to 1,121 s each on 16 vCPUs (AMD EPYC).", "CCSD(T) of a molecule or a capped cluster in a triple-zeta basis, with MP2 in a quadruple-zeta one, in PySCF, 2 runs (1 to 5 atoms): 4 to 34 s each on 8 vCPUs (AMD EPYC).", "CCSD(T) of a molecule or a capped cluster in a triple-zeta basis, with MP2 in a quadruple-zeta one, in PySCF, 2 runs (18 atoms): 3,465 to 3,814 s each on 32 vCPUs (AMD EPYC)."]}